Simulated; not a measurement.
{"formula": "Ir6Sn5B2", "space_group": "P-62m", "property": "Seebeck coefficient against doping and temperature", "of": {"carriers": "electrons"}, "method": {"name": "Boltzmann equation at a constant relaxation time, on r²SCAN's bands with spin–orbit coupling", "program": "The DFT code and BoltzTraP2 26.3.1", "known_error": "In our tests on six undoped semimetals at 300 K, it had the wrong sign in four, and missed the measured coefficients by 9 to 177 μV/K. In later tests with the DFT code on ScAs and WSi₂, whose bands overlap by over 1 eV, it had the right signs, and missed their small coefficients by up to 7 μV/K. Our only test on a doped crystal whose bands overlap by over 0.1 eV in r²SCAN was Cu₃SbSe₄, which is really a semiconductor, and there it missed measured coefficients by up to 340 μV/K."}, "notes": ["Each mass is that of one parabolic band with as many electrons and the same conductivity or Seebeck coefficient. Those are of the electrons alone, and count the undoped crystal's own among them.", "The values without an axis are for grains of all orientations side by side.", "While one sign of carrier conducts, the coefficient depends on how the relaxation time changes with energy, and not on its length. The second set of values has scattering in proportion to the density of states, which in doped crystals missed measurements by more, nearly always falling short, and sometimes had the wrong sign. Among undoped semimetals it had the measured sign in CoSi, NbP, NbAs, TaAs and ScAs, but on r²SCAN's bands not in Fe₂VAl.", "Doping only moves the Fermi level in the static crystal's bands, which is crude at 10²¹ per cm³. Phonon drag and polarons are left out, and whether the crystal can be so doped or so heated isn't calculated."], "caution": "Some of these results are doubtful; see the notes after them.", "structure": {"cell": {"a": 6.645, "c": 5.611}, "sites": [["Ir", "6i", 0.2536, 0, 0.2456], ["Sn", "2c", "1/3", "2/3", 0], ["Sn", "3g", 0.597, 0, 0.5], ["B", "1a", 0, 0, 0], ["B", "1b", 0, 0, 0.5]], "relaxed_in": "r²SCAN", "starting_structure": "a measured one from the Crystallography Open Database"}, "values": {"net_doping_per_cm3": [1e+18, 1e+19, 1e+20, 1e+21], "seebeck_coefficient_microvolt_per_K": {"300 K": [-4, -4, -4, 0], "600 K": [1, 1, 0, 0], "900 K": [6, 6, 5, 3]}, "seebeck_coefficient_with_scattering_by_density_of_states_microvolt_per_K": {"300 K": [-5, -5, -5, 3], "600 K": [-2, -2, -2, 6], "900 K": [3, 3, 4, 9]}, "seebeck_coefficient_by_axis_microvolt_per_K": {"a": {"300 K": [-5, -5, -5, -1], "600 K": [-1, -1, -2, -3], "900 K": [2, 1, 1, -3]}, "c": {"300 K": [-4, -4, -4, 0], "600 K": [3, 3, 3, 2], "900 K": [11, 11, 10, 9]}}, "conductivity_over_relaxation_time_1e18_per_ohm_m_s": {"300 K": [170, 170, 170, 180], "600 K": [170, 170, 170, 180], "900 K": [180, 180, 180, 180]}, "conductivity_over_relaxation_time_by_axis_1e18_per_ohm_m_s": {"a": {"300 K": [140, 140, 140, 140], "600 K": [140, 140, 140, 140], "900 K": [140, 140, 140, 140]}, "c": {"300 K": [240, 240, 240, 250], "600 K": [240, 240, 240, 240], "900 K": [250, 250, 250, 240]}}, "undoped_seebeck_coefficient_microvolt_per_K": {"300 K": -4, "600 K": 1, "900 K": 6}, "undoped_seebeck_coefficient_with_scattering_by_density_of_states_microvolt_per_K": {"300 K": -5, "600 K": -2, "900 K": 3}, "undoped_seebeck_coefficient_by_axis_microvolt_per_K": {"a": {"300 K": -5, "600 K": -1, "900 K": 2}, "c": {"300 K": -4, "600 K": 3, "900 K": 11}}, "undoped_conductivity_over_relaxation_time_1e18_per_ohm_m_s": {"300 K": 170, "600 K": 170, "900 K": 180}, "undoped_conductivity_over_relaxation_time_by_axis_1e18_per_ohm_m_s": {"a": {"300 K": 140, "600 K": 140, "900 K": 140}, "c": {"300 K": 240, "600 K": 240, "900 K": 250}}, "undoped_carriers_of_each_sign_per_cm3": {"300 K": 8.2e+20, "600 K": 9.1e+20, "900 K": 1.1e+21}, "fermi_level_above_the_conduction_band_bottom_eV": {"300 K": [0.23, 0.23, 0.24, 0.32], "600 K": [0.23, 0.23, 0.24, 0.32], "900 K": [0.23, 0.23, 0.24, 0.31]}, "conductivity_mass_in_electron_masses": {"300 K": [0.33, 0.33, 0.33, 0.38], "600 K": [0.36, 0.36, 0.36, 0.41], "900 K": [0.41, 0.41, 0.41, 0.46]}, "seebeck_mass_in_electron_masses": {"300 K": [1.6, 1.6, 1.5, 1.1], "600 K": [1.4, 1.4, 1.4, 1.2], "900 K": [1.3, 1.3, 1.3, 1.1]}, "highest_power_factor_over_relaxation_time_1e10_W_per_m_K2_s": {"300 K": 0.33, "600 K": 0.0087}, "doping_at_that_power_factor_per_cm3": {"300 K": 9e+19, "600 K": 6e+20}, "seebeck_coefficient_at_that_power_factor_microvolt_per_K": {"300 K": -4, "600 K": -1}, "overlap_of_these_bands_eV": 0.68}, "ground_state": {"method": "r²SCAN", "program": "dft", "energy_above_hull_meV_per_atom": 0, "magnetic_order": "none"}, "notes_on_the_results": {"notes": ["The undoped crystal's own electrons and holes change the coefficient by 10 μV/K or more up to 10²¹ per cm³ at 300 K, up to 10²¹ at 600 K and up to 10²¹ at 900 K, and the second set's often at heavier doping and lower temperature too. Those values, of which some even have their sign reversed, hang on the overlap, and on giving electrons and holes the same relaxation time. r²SCAN can close a real gap. HSE06 gives these bands no gap.", "The bands have an overlap of 0.68 eV, against an overlap of 0.82 eV without spin–orbit coupling. A narrow gap or an overlap can change much with the method, and these results with it.", "Within 0.3 eV of their bottom, the conduction bands have minima at A (one valley), at a point near k = (0.29, 0.29, 0.44) (6 valleys, 0.16 eV higher) and at A (one valley, 0.19 eV higher). Here k is in the reciprocal axes of the conventional cell. Valleys with a barrier of under 15 meV between them count as one.", "BoltzTraP2 interpolated the bands from 655 k-points that symmetry leaves distinct, and misses further points in and around the overlap by about 6 meV.", "If the real crystal has a gap, even HSE06 may leave it too narrow or closed, since the structure was relaxed without one, which can move the bonds that set it.", "The undoped values hang on the overlap, and the coefficient above all on the assumption that electrons and holes have the same relaxation time. At 600 K the two sets disagree even in its sign, so the bands alone don't settle it.", "The highest power factor is sought among the dopings of 10¹⁷ to 10²¹ per cm³ that give the coefficient the carriers' own sign, and leave the Fermi level within 0.5 eV of the overlap. At 900 K there is no such doping. At 300 and 600 K its coefficient is under 100 μV/K in size, so the carriers' own conduction of heat would leave a poor thermoelectric."]}, "run_times": {"this_property": ["r²SCAN+SOC single point with band energies, 6 runs (13 atoms, 392 k-points): from 55 s (bands at 28 k-points) to 2.4 min (bands at 164 k-points) on 16 vCPUs (AMD EPYC), summing to 11 min.", "BoltzTraP2, band interpolation and Boltzmann transport (13 atoms, 26 bands, 655 irreducible k-points): 26 s on 4 vCPUs (AMD EPYC).", "BoltzTraP2, band interpolation and search for valleys (13 atoms, 26 bands, 655 irreducible k-points): 17 s on 4 vCPUs (AMD EPYC).", "Together these used 3.0 vCPU-hours."]}}